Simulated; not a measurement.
{"formula": "Co3O4", "space_group": "Fd-3m", "property": "the electronic and static permittivities, Born charges and optical vibrations at Γ", "method": {"name": "the dielectric response, starting from the crystal as relaxed in PBE+U (U = 3.32 eV on Co)", "program": "our DFT code", "run_in": "PBE+U", "as_run": ["Our DFT code calculated the response to a field and the vibrations at Γ by perturbation theory in PBE+U, for the relaxed crystal, in its magnetic order and averaged over that order's domains."], "by_quantity": ["birefringence: PBE+U, of the electrons alone, at long wavelengths; in size", "refractive index: PBE+U, of the electrons alone, at long wavelengths"], "in_general": "Perturbation theory gives the electronic permittivity and, except in most magnets, the Born charges. Where it can't take the ground state's functional, another stands in. Harmonic vibrations give the ions' part. Against measurements, r²SCAN's electronic permittivity was typically 5% off (HSE06's 2%), at worst 31% high or 66% low, and the top frequency 3%. Across 120 crystals, r²SCAN's static permittivity was typically 4% off below 20, and 21% above. Our DFT code gives the electrons' response and force constants. A repeat uses VASP. Our own scripts take slopes where runs give only forces or Berry phases, impose symmetry and sum rules, find the modes, and apply Gonze and Lee's formulas."}, "notes": ["Our DFT code calculated the response to a field and the vibrations at Γ by perturbation theory in PBE+U, for the relaxed crystal, in its magnetic order and averaged over that order's domains."], "values": {"electronic_permittivity": 7.6, "static_permittivity": 10.8, "refractive_index": 2.756, "birefringence": 0, "lowest_optical_vibration_at_Γ_in_cm⁻¹": 192, "highest_vibration_at_Γ_without_the_longitudinal_shift_in_cm⁻¹": 675, "highest_vibration_at_Γ_with_the_longitudinal_shift_in_cm⁻¹": 675}, "structure": {"origin_choice": 2, "cell": {"a": 8.163}, "sites": [["Co", "8a", 0.125, 0.125, 0.125], ["Co", "16d", 0.5, 0.5, 0.5], ["O", "32e", 0.2641, 0.2641, 0.2641]], "relaxed_in": "PBE+U (U = 3.32 eV on Co)", "starting_structure": "a measured one from the Crystallography Open Database"}, "notes_on_the_results": {"notes": ["Electronic permittivity ε∞, with the ions held: 7.60. Well below the gap and above the vibrations, the mean gives a refractive index of 2.756.", "Born charges in e, as means over directions: Co1 +2.36, Co2 +2.36 (principal values +1.73, +1.73 and +3.64), O −1.77.", "Static permittivity, with the ions free and the cell held: 10.8. Of the 3.15 that the ions add to the mean, 1.74 comes from the vibration at 548 cm⁻¹ (kinetic energy 71% O and 29% Co), 0.68 from that at 215 cm⁻¹ (89% Co and 11% O) and 0.52 from that at 636 cm⁻¹ (84% O and 16% Co). The polar vibrations' mean frequency, weighted by what each adds and taken over inverse squares, is 368 cm⁻¹.", "Optical vibrations at Γ, without the longitudinal shift, in cm⁻¹: 192 (×3), 215* (×3), 237 (×3), 352 (×2), 380* (×3), 446 (×3), 457, 478 (×2), 507 (×2), 510 (×3), 511 (×3), 548* (×3), 598 (×3), 636* (×3), 657, 675. Those marked * are infrared-active. The lowest one's kinetic energy is 93% Co, and the highest one's 100% O. With the field that a long polar wave brings, the highest frequency in any direction is 675 cm⁻¹, and that vibration's kinetic energy is 77% O and 23% Co."]}, "run_times": {"this_calculation": ["Our DFT code, PBE+U DFPT Γ-point phonons, permittivity and Born charges with their ground state (28 atoms, 64 k-points, 128-point k-mesh for the field's response in a reduced basis, spin-polarised): 37 min on 16 vCPUs (AMD EPYC)."]}}